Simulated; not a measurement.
{"material": "amorphous SiO₂/largely crystalline HfO₂ with an oxide layer of 75% Li and 25% Pb", "family": "dipole layers between amorphous silica and largely crystalline hafnia", "design": {"dopant": "Li", "codopant": "Pb", "share": 25}, "added_cations_1e14_per_cm2": {"Li": 5.44, "Pb": 1.81}, "method": "Learned potentials made this structure. NEP89 quenched the two films, and PET-MAD relaxed them, and then, with every mass set to 25 u, melted the middle of the stack at 5000 K, held it at 3200 K for 4.5 ps, cooled it to 1400 K in 9 ps and then to 100 K, and relaxed it. r²SCAN at 500 eV (PAW, Γ point, dipole correction) then relaxed it for up to 12 steps, towards 0.12 eV/Å. Atoms tagged 0 stayed where the potentials put them, and those tagged 2 moved as one body. The undoped stacks' and crystalline oxides' values were calculated beforehand in the DFT code, with the same PAW files. A threshold shift is the vacuum step of a blank, which is the same stack with a layer of HfO₂, less this stack's.", "check_against_measurements": "This method missed its check: for six elements, differences between mean shifts were 0.32 V off, where 0.25 was allowed and predicting no change gives 0.44. That supports a large change's direction, and not its size. The other quantities are unchecked. No measured shift was compared for Li. No measured shift was compared for Pb.", "limits": "There is no silicon channel, gate metal or fixed charge, and the layer was put at the interface by hand. The potentials have no explicit long-range electrostatics. PET-MAD's energies favour large dipoles more than r²SCAN's do, so it probably exaggerates differences between layers. The slab's free faces can set its gap. The melt's height is fixed by an assumed volume for each oxide, which the added thickness mostly repeats.", "note": "This is one small glass. Its step scatters from glass to glass by 0.6 to 1.2 V, depending on the layer, so only the mean of many is a prediction. A state's shares are as the DFT code divides it among the atoms, and another division would give other shares.", "zero_of_the_shifts": "The blank only adds HfO₂ to HfO₂, which should shift nothing, yet its vacuum step lies 0.26 ± 0.05 V from that of the stack with no layer, for an unknown cause. So the zero of these shifts is unsure by about that much, and those from the blank were mostly more negative than the measured ones.", "threshold_shift_of_all_cells_V": {"mean": -0.996, "standard_error": 0.079, "cells": 126, "mean_from_the_stack_with_no_layer": -0.726}, "r2SCAN": {"vacuum_step_hafnia_less_silica_eV": -0.733, "slab_gap_eV": 4.053, "highest_filled_state_shares": {"O": 0.81, "Si": 0.0, "Hf": 0.04, "Li": 0.01, "Pb": 0.15}, "lowest_empty_state_shares": {"O": 0.46, "Si": 0.12, "Hf": 0.04, "Li": 0.03, "Pb": 0.35}, "threshold_shift_V": -0.852, "largest_force_left_eV_per_angstrom": 0.059, "dopants": {"Li": {"effective_coordination_number": 2.98, "oxygen_bond_angstrom": 1.956, "share_of_its_oxygens_on_Si": 0.47, "share_of_its_oxygens_on_Hf": 0.67}, "Pb": {"effective_coordination_number": 3.32, "oxygen_bond_angstrom": 2.309, "share_of_its_oxygens_on_Si": 0.29, "share_of_its_oxygens_on_Hf": 1.0}}, "Si_O_Si_bridges": 44, "oxygens_on_one_Si": 9, "O_O_bonds": 0}, "structure_from_the_learned_potentials": {"cell_angstrom": [10.5, 10.5, 28.0], "elements": "O O Si O O O O Si O O O Si O O O Si O Si Si O O O O O O O Si O Si Si O O O Si O O Si O Si O Si O O O O Si O O Si O Si O O O O Si O O Si O O Si Si O O Si Si O Si Si O O O Hf O Hf O Hf Hf Hf Hf Hf O O O O O Hf O O O O O O O Hf O Hf O Hf O Hf O O Hf O Hf O Hf O O O Hf O O O O Hf O O O O O Hf O Hf Hf O O O Hf O Hf O O O O Hf O Hf O O O O O Li O Li Li O Pb Li Pb O Li O Li", "tags": "0111011001111001111101001101100101010000011001100000110001111011000011011112221212222212111212112221222111221211112221221212112112111111222221211111111111111", "positions_angstrom": [[8.967, 6.445, 8.247], [6.837, 1.679, 15.821], [2.648, 2.485, 11.652], [5.253, 6.516, 9.939], [9.405, 0.626, 8.133], [6.602, 4.708, 11.493], [8.862, 4.511, 10.202], [9.169, 3.607, 6.378], [5.308, 5.463, 5.419], [3.639, 2.635, 13.085], [8.236, 0.145, 10.149], [7.736, 8.129, 12.014], [1.614, 8.884, 12.038], [7.286, 8.563, 8.01], [1.901, 3.538, 7.66], [6.151, 0.221, 15.538], [7.2, 9.533, 15.242], [2.044, 4.273, 9.098], [9.624, 10.272, 9.442], [2.699, 9.515, 9.723], [4.008, 9.13, 7.499], [3.571, 4.789, 9.194], [6.119, 5.39, 7.852], [0.86, 5.498, 8.92], [5.874, 0.867, 11.264], [9.077, 9.868, 17.126], [3.455, 10.267, 8.495], [6.488, 2.829, 9.656], [1.792, 10.071, 10.95], [6.698, 5.622, 6.3], [3.082, 10.198, 5.338], [0.327, 0.15, 10.45], [2.336, 0.606, 7.671], [7.445, 0.626, 11.44], [7.866, 4.524, 5.953], [2.529, 0.852, 11.526], [9.377, 0.523, 6.506], [7.292, 7.122, 5.944], [1.704, 3.716, 6.057], [3.676, 7.601, 5.204], [1.979, 0.696, 6.076], [0.148, 8.811, 15.138], [7.586, 9.767, 12.356], [3.804, 6.419, 7.384], [4.608, 0.813, 9.018], [0.834, 1.97, 14.108], [4.844, 0.526, 14.528], [8.884, 2.026, 6.054], [8.414, 7.812, 8.921], [9.402, 3.874, 7.963], [4.685, 5.792, 8.575], [0.396, 0.261, 5.928], [1.758, 3.382, 10.423], [1.242, 2.755, 12.679], [2.661, 4.949, 5.494], [9.754, 5.168, 8.868], [0.123, 4.007, 5.696], [6.392, 7.258, 12.312], [3.658, 1.7, 14.438], [4.213, 5.822, 12.293], [7.916, 7.744, 10.436], [7.172, 8.71, 6.376], [7.534, 3.63, 10.666], [4.064, 2.729, 10.738], [8.358, 9.813, 6.008], [4.127, 9.036, 5.883], [3.829, 6.07, 5.801], [2.122, 2.226, 5.5], [5.574, 6.052, 11.502], [5.214, 1.844, 10.121], [5.762, 9.239, 5.71], [9.765, 8.73, 9.012], [7.122, 1.744, 18.577], [7.529, 3.376, 17.259], [9.006, 7.308, 16.909], [3.865, 9.52, 21.261], [0.363, 5.639, 22.741], [2.112, 1.683, 22.365], [0.423, 8.003, 13.432], [7.36, 4.276, 21.271], [5.646, 5.925, 18.549], [2.113, 6.936, 22.369], [9.103, 5.686, 20.79], [7.365, 8.084, 22.796], [9.101, 0.435, 20.778], [0.363, 8.081, 22.792], [3.9, 9.761, 19.199], [0.362, 4.273, 21.267], [9.369, 2.197, 17.577], [2.166, 1.089, 14.587], [4.072, 1.71, 18.513], [5.616, 8.405, 20.981], [5.556, 4.197, 17.402], [2.112, 5.685, 20.786], [2.147, 4.666, 17.005], [0.315, 8.593, 17.202], [7.36, 2.831, 22.794], [7.362, 9.522, 21.262], [9.109, 3.159, 20.978], [9.116, 6.028, 18.697], [9.112, 8.406, 20.978], [0.361, 9.521, 21.263], [7.357, 0.389, 22.736], [1.76, 2.178, 17.843], [7.377, 8.452, 17.232], [0.33, 10.103, 19.057], [9.108, 1.685, 22.364], [5.611, 3.159, 20.98], [2.27, 0.415, 18.656], [5.614, 5.688, 20.788], [10.078, 1.056, 13.743], [0.403, 4.584, 19.081], [0.379, 3.48, 17.191], [7.484, 4.53, 19.049], [3.864, 0.386, 22.734], [2.114, 3.156, 20.975], [0.363, 2.829, 22.787], [8.923, 0.585, 18.661], [5.61, 0.436, 20.776], [3.863, 8.08, 22.792], [7.323, 9.705, 19.055], [2.113, 8.406, 20.977], [9.22, 4.737, 17.113], [5.614, 6.935, 22.374], [1.618, 6.493, 13.67], [3.678, 3.367, 17.492], [5.61, 1.682, 22.364], [9.066, 7.646, 12.8], [3.721, 4.572, 19.164], [0.354, 0.388, 22.734], [5.578, 0.465, 18.754], [8.046, 2.261, 11.637], [2.05, 6.038, 18.606], [5.55, 10.052, 16.949], [5.993, 7.063, 16.831], [4.048, 2.763, 15.592], [7.359, 5.639, 22.752], [9.111, 6.936, 22.374], [3.859, 2.828, 22.794], [3.863, 4.272, 21.268], [2.11, 0.433, 20.782], [7.438, 4.303, 15.453], [3.862, 5.638, 22.743], [3.86, 6.984, 18.408], [1.66, 7.098, 16.8], [10.069, 1.96, 11.985], [0.302, 7.237, 18.881], [8.384, 5.832, 15.74], [1.626, 5.821, 15.472], [0.57, 3.126, 15.233], [6.358, 3.192, 14.058], [9.156, 10.277, 14.961], [3.739, 8.175, 16.424], [2.045, 9.716, 17.132], [3.041, 7.283, 12.436], [7.367, 7.089, 18.906], [2.784, 4.941, 13.074]]}, "structure_after_r2SCAN": {"cell_angstrom": [10.5, 10.5, 28.0], "elements": "O O Si O O O O Si O O O Si O O O Si O Si Si O O O O O O O Si O Si Si O O O Si O O Si O Si O Si O O O O Si O O Si O Si O O O O Si O O Si O O Si Si O O Si Si O Si Si O O O Hf O Hf O Hf Hf Hf Hf Hf O O O O O Hf O O O O O O O Hf O Hf O Hf O Hf O O Hf O Hf O Hf O O O Hf O O O O Hf O O O O O Hf O Hf Hf O O O Hf O Hf O O O O Hf O Hf O O O O O Li O Li Li O Pb Li Pb O Li O Li", "tags": "0111011001111001111101001101100101010000011001100000110001111011000011011112221212222212111212112221222111221211112221221212112112111111222221211111111111111", "positions_angstrom": [[8.967, 6.445, 8.247], [6.731, 2.276, 15.83], [2.562, 2.634, 11.651], [5.208, 6.592, 9.903], [9.405, 0.626, 8.133], [6.559, 4.814, 11.416], [8.835, 4.528, 10.187], [9.169, 3.607, 6.378], [5.308, 5.463, 5.419], [3.524, 3.01, 13.037], [8.211, 0.212, 10.147], [7.707, 8.177, 12.008], [1.56, 9.001, 12.04], [7.286, 8.563, 8.01], [1.901, 3.538, 7.66], [6.094, 0.805, 15.535], [7.142, 10.14, 15.192], [2.043, 4.297, 9.078], [9.599, 10.306, 9.461], [2.701, 9.616, 9.777], [4.008, 9.13, 7.499], [3.578, 4.785, 9.184], [6.119, 5.39, 7.852], [0.86, 5.498, 8.92], [5.833, 0.898, 11.268], [9.034, 10.478, 17.064], [3.455, 10.267, 8.495], [6.425, 2.872, 9.653], [1.77, 10.203, 10.979], [6.698, 5.622, 6.3], [3.082, 10.198, 5.338], [0.309, 0.226, 10.434], [2.336, 0.606, 7.671], [7.406, 0.685, 11.437], [7.866, 4.524, 5.953], [2.418, 0.988, 11.65], [9.377, 0.523, 6.506], [7.292, 7.122, 5.944], [1.704, 3.716, 6.057], [3.676, 7.601, 5.204], [1.979, 0.696, 6.076], [0.085, 9.203, 15.038], [7.576, 9.813, 12.331], [3.804, 6.419, 7.384], [4.608, 0.813, 9.018], [0.739, 2.409, 14.154], [4.76, 1.067, 14.568], [8.884, 2.026, 6.054], [8.414, 7.812, 8.921], [9.402, 3.874, 7.963], [4.685, 5.792, 8.575], [0.396, 0.261, 5.928], [1.711, 3.42, 10.379], [1.149, 3.008, 12.648], [2.661, 4.949, 5.494], [9.754, 5.168, 8.868], [0.123, 4.007, 5.696], [6.342, 7.338, 12.293], [3.562, 2.208, 14.464], [4.165, 5.934, 12.274], [7.912, 7.75, 10.438], [7.172, 8.71, 6.376], [7.477, 3.681, 10.648], [3.995, 2.724, 10.725], [8.358, 9.813, 6.008], [4.127, 9.036, 5.883], [3.829, 6.07, 5.801], [2.122, 2.226, 5.5], [5.521, 6.148, 11.471], [5.166, 1.867, 10.126], [5.762, 9.239, 5.71], [9.745, 8.754, 9.044], [7.059, 2.391, 18.545], [7.469, 4.006, 17.236], [8.922, 7.905, 16.872], [3.791, 10.226, 21.221], [0.29, 6.345, 22.7], [2.038, 2.39, 22.324], [0.354, 8.195, 13.438], [7.287, 4.982, 21.231], [5.574, 6.573, 18.504], [2.04, 7.642, 22.329], [9.03, 6.393, 20.749], [7.292, 8.79, 22.755], [9.027, 1.142, 20.737], [0.289, 8.788, 22.751], [3.83, 10.43, 19.162], [0.289, 4.979, 21.226], [9.308, 2.828, 17.557], [2.088, 1.587, 14.687], [4.016, 2.333, 18.408], [5.542, 9.112, 20.94], [5.486, 4.839, 17.358], [2.038, 6.392, 20.745], [2.084, 5.273, 16.968], [0.255, 9.18, 17.126], [7.287, 3.537, 22.753], [7.289, 10.228, 21.221], [9.036, 3.866, 20.937], [9.053, 6.663, 18.639], [9.038, 9.112, 20.937], [0.288, 10.227, 21.222], [7.284, 1.095, 22.695], [1.692, 2.824, 17.831], [7.311, 9.066, 17.22], [0.258, 10.77, 19.036], [9.035, 2.392, 22.323], [5.537, 3.866, 20.939], [2.193, 1.052, 18.613], [5.54, 6.394, 20.747], [9.96, 1.503, 13.868], [0.331, 5.248, 19.033], [0.314, 4.095, 17.13], [7.416, 5.198, 18.998], [3.791, 1.092, 22.694], [2.041, 3.863, 20.934], [0.289, 3.536, 22.746], [8.873, 1.206, 18.606], [5.536, 1.143, 20.735], [3.79, 8.787, 22.751], [7.269, 10.361, 19.019], [2.039, 9.113, 20.937], [9.166, 5.354, 17.056], [5.541, 7.641, 22.333], [1.59, 6.739, 13.705], [3.621, 4.004, 17.446], [5.537, 2.388, 22.324], [9.008, 7.695, 12.841], [3.65, 5.225, 19.112], [0.281, 1.095, 22.694], [5.523, 1.114, 18.717], [7.976, 2.328, 11.629], [1.984, 6.675, 18.567], [5.518, 10.626, 16.946], [5.922, 7.692, 16.795], [3.95, 3.384, 15.515], [7.286, 6.346, 22.711], [9.038, 7.643, 22.333], [3.786, 3.535, 22.753], [3.789, 4.979, 21.228], [2.036, 1.14, 20.741], [7.366, 4.889, 15.413], [3.789, 6.345, 22.703], [3.79, 7.642, 18.373], [1.617, 7.695, 16.754], [9.954, 2.202, 12.07], [0.235, 7.897, 18.824], [8.36, 6.416, 15.654], [1.725, 6.366, 15.498], [0.509, 3.652, 15.19], [6.24, 3.765, 14.068], [9.084, 10.707, 14.95], [3.679, 8.821, 16.377], [1.957, 10.331, 17.093], [2.925, 7.37, 12.398], [7.296, 7.748, 18.882], [2.792, 5.028, 13.196]]}, "run_times": ["melt and quench of 2 cells with the learned potential PET-MAD, 64 runs (157 atoms): 3,296 to 5,521 s each on 4 vCPUs (AMD EPYC, Intel Xeon).", "r²SCAN relaxation, 126 runs (157 atoms): 100 to 691 s each on 16 vCPUs (AMD EPYC, Intel Xeon).", "HSE06 single point, 4 runs (157 atoms): 333 to 671 s each on 16 vCPUs (AMD EPYC, Intel Xeon)."]}